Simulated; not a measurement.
{"title": "Diffusion of C through ZrN, as an interstitial", "series": ["C in conducting nitrides, between the sites", "Light impurities in ZrN, between the sites"], "method": "Plane-wave PAW DFT in VASP 6.6.1, in a neutral periodic cell of the ideal crystal, of fixed size, with no spin–orbit coupling. The supercells have no spin, though PBEsol tested the guest's main structures for a moment. The learned potentials PET-OMat-S 1.0 and PET-MAD-S 1.6 proposed structures and shaped the optimiser's steps, and give none of the values. r²SCAN relaxed them with quicker settings: a coarse 2×2×2 k-mesh, a smearing of 0.2 eV, a cutoff of 400 eV, and softer PAW datasets, some with fewer semicore shells. Those also gave the guest's force constants, by central differences with the host held still. Its final energies are single points at 500 eV, with the recommended or harder datasets, on a 6×6×6 mesh in the coarse mesh's density (Harris's energy), extrapolated from a smearing of 0.1 eV to none. For those each structure was given any symmetry that it had within 0.1 Å, and stretched to those datasets' lattice, which was relaxed at 800 eV. r²SCAN+rVV10, PBEsol and RPBE gave single points at those structures on the coarse mesh, stretched to each one's own lattice (for r²SCAN+rVV10 only to first order, by the pressure), and take r²SCAN's correction for the mesh and its force constants. Each relaxed its own gases and elements.", "search": "Between them the potentials found 25 forms and tried 204 paths. r²SCAN's runs on those that could matter numbered 30 for single points, 1 for relaxations and 1 for searches for saddles. Each new saddle that converged was followed down to its ends. Twenty random cases were searched again, harder and from another seed but with the same potentials. They gave no path that was over 0.02 eV (1%) lower. The guest may push out a host atom that stays near, but the crystal has no other defect. In a real film, grain boundaries are often much faster than the lattice.", "definitions": "A migration barrier is the highest saddle of the lowest path found on which the guest can travel without end in those directions, over its lowest form. Directions are on the conventional cell's three axes. The diffusivity is a lone interstitial's, from harmonic transition-state theory for each hop found, summed over the crystal's network of them. It counts only the guest's own vibrations, and leaves out the host's, tunnelling, recrossing, expansion, melting and changes of phase. The theory fails where a barrier is under a few kT, and an error of 0.1 eV is 0.75 decades at 400 °C. The activation energy and D₀ are those of the tangent to ln D against 1/kT. The permeability is the interstitials' steady flux times a film's thickness, with 1 bar of each named gas on one side and no guest on the other. It assumes a dilute solution, surfaces in equilibrium with the gases, and that no compound of the guest forms, so under a reactive gas it's only a coefficient, to be scaled down to the guest's real activity. A relaxation volume is the defect's swelling of the crystal at a fixed shape: the rise in the cell's pressure times its volume, over the bulk modulus for an even scaling of the perfect crystal. A free crystal's can differ much where the crystal is anisotropic or its atoms shift under pressure, and a small one even in sign. The strain energy is roughly what the even swelling would release, and hasn't been taken off.", "known_errors": "The main method was set against measurements of B, C, N or O in compounds: 1 of its activation energies was off by 8% (0.17 eV too high). That had too few cases for a verdict. Any other quantity here is unchecked. In tests, a still finer mesh moved barriers by up to 0.04 eV (3%) in eight cases, harder datasets at 600 eV by up to 0.01 eV (1%) in six, and a self-consistent density by as much in five. The fine mesh's own correction can be 0.2 eV (about 10%), so the path that the coarse one chose may not be quite the lowest. The cell's size wasn't tested. Relaxation volumes come from the coarse mesh, and were up to 12% off for five interstitials, and probably about 20% for copper's vacancy, though one doubtful test gave 50%. A hop that seemed to lie well under the highest had only one single point, which can miss its top.", "host": {"name": "ZrN", "structure": "rock salt", "space_group": "Fm-3m (225)", "r²SCAN lattice constants, Å": [4.586, 4.586, 4.586], "r²SCAN bulk modulus, under a uniform stretch with no relaxation, GPa": 263, "supercell": "128 sites, about 13 Å or more from their images", "formation energy, eV per atom": {"r²SCAN": -1.94, "r²SCAN+rVV10": -2.03, "PBEsol": -1.94, "RPBE": -1.55}, "r²SCAN mean Bader charges, e": {"Zr": 1.96, "N": -1.96}}, "traps": "In r²SCAN, the N vacancy binds this guest by 6.07 eV. In r²SCAN, the Zr vacancy binds this guest by 0.97 eV. That vacancy isn't a plain one: with the guest a host atom leaves its site. With vacancies in equilibrium, r²SCAN has at most about 10^-18 of the guests as interstitials at 400 °C. So a measured diffusivity would be that much lower, unless the guest moves faster with vacancies, which wasn't calculated. Such traps lower the effective diffusivity, but not the steady permeation by interstitials.", "values": {"migration barrier in all three dimensions, eV": {"static": {"r²SCAN": 2.16, "r²SCAN+rVV10": 2.18, "PBEsol": 2.15, "RPBE": 2.04}, "with zero-point energies": {"r²SCAN": 2.14, "r²SCAN+rVV10": 2.16, "PBEsol": 2.13, "RPBE": 2.01}}, "agreement": "r²SCAN, r²SCAN+rVV10, PBEsol and RPBE put the lowest static barrier from 2.04 to 2.18 eV, a spread of 6% of r²SCAN's value.", "diffusivity": {"log₁₀ D, with D in m²/s": {"100 °C": {"r²SCAN": -36.0, "r²SCAN+rVV10": -36.2, "PBEsol": -35.9, "RPBE": -34.3}, "400 °C": {"r²SCAN": -23.0, "r²SCAN+rVV10": -23.1, "PBEsol": -23.0, "RPBE": -22.1}, "800 °C": {"r²SCAN": -17.0, "r²SCAN+rVV10": -17.0, "PBEsol": -16.9, "RPBE": -16.4}}, "activation energy at 400 °C, eV": {"r²SCAN": 2.16, "r²SCAN+rVV10": 2.17, "PBEsol": 2.15, "RPBE": 2.03}, "log₁₀ D₀ at 400 °C, with D₀ in m²/s": {"r²SCAN": -6.8, "r²SCAN+rVV10": -6.8, "PBEsol": -6.8, "RPBE": -6.8}}, "log₁₀ of the permeability, in atoms m⁻¹ s⁻¹": {"under CH₄ and H₂": {"100 °C": {"r²SCAN": -68.6, "r²SCAN+rVV10": -67.8, "PBEsol": -71.8, "RPBE": -67.2}, "400 °C": {"r²SCAN": -25.6, "r²SCAN+rVV10": -25.2, "PBEsol": -27.4, "RPBE": -24.8}, "800 °C": {"r²SCAN": -5.4, "r²SCAN+rVV10": -5.1, "PBEsol": -6.5, "RPBE": -4.9}}}}, "the lowest form, in r²SCAN": {"form": "The guest is on a site of N, 0.0 Å from its centre. An atom of N (1.4 Å from the guest) lies off the sites, or shares one.", "guest's nearest atoms' distances, Å": {"N": [1.44]}, "guest's Bader charge, e": -1.16, "guest's Bader volume, Å³": 11.2, "quanta of the guest's vibrations, meV": [62, 62, 99], "relaxation volume, Å³": 11.4, "strain energy of the fixed cell, eV": 0.07, "atoms around the guest (x y z from it, Å)": "N -0.83 0.83 -0.83; Zr 0.01 -2.31 0.01; Zr 0.01 -0.01 2.31; Zr 2.31 -0.01 0.01; Zr -2.41 -0.07 0.07; Zr 0.07 -0.07 -2.41; Zr 0.07 2.41 0.07; N 2.30 -2.30 -0.01; N 2.30 0.01 2.30; N -0.01 -2.30 2.30; N 0.00 -2.32 -2.32; N 0.00 2.32 2.32; N 2.32 0.00 -2.32; N 2.32 2.32 0.00; N -2.32 -2.32 0.00; N -2.32 0.00 2.32; N -2.42 -0.11 -2.42; N -2.42 2.42 0.11; N 0.11 2.42 -2.42"}, "the highest saddle for travel in all three dimensions, in r²SCAN": {"on a hop in which": "the guest moves 0.64 Å", "form": "The guest lies 1.68 Å from the nearest site, which is one of N.", "guest's nearest atoms' distances, Å": {"N": [1.87, 2.38, 2.38, 2.38], "Zr": [2.02, 2.02, 2.02, 2.2]}, "guest's Bader charge, e": -1.14, "guest's Bader volume, Å³": 8.6, "quanta of the guest's vibrations across the path, meV": [90, 90], "relaxation volume, Å³": 12.3, "strain energy of the fixed cell, eV": 0.08, "atoms around the guest (x y z from it, Å)": "N 1.08 -1.08 -1.08; Zr -1.40 -1.03 -1.03; Zr 1.03 -1.03 1.40; Zr 1.03 1.40 -1.03; Zr -1.27 1.27 1.27; N 1.11 1.49 1.49; N -1.49 1.49 -1.11; N -1.49 -1.11 1.49"}, "path": {"about": "These hops can be repeated without end, with any steps between forms that differ by under 0.35 Å, which are taken to have no barrier and aren't listed. Energies here are r²SCAN's with the quicker settings, which can be 0.1 eV or more off, over form A, which is the lowest. A form with no energy wasn't fully relaxed in DFT, and its shape may be a learned potential's.", "forms": {"A": {"energy, eV": 0.0, "form": "The guest is on a site of N, 0.0 Å from its centre. An atom of N (1.4 Å from the guest) lies off the sites, or shares one.", "guest's nearest atoms' distances, Å": {"N": [1.44]}}, "B": {"energy, eV": null, "form": "The guest is on a site of N, 0.61 Å from its centre. Site with no atom of its own within 0.7 Å: N (0.6 Å from the guest). An atom of N (1.3 Å from the guest) lies off the sites, or shares one.", "guest's nearest atoms' distances, Å": {"N": [1.29]}}, "C": {"energy, eV": null, "form": "The guest lies 1.34 Å from the nearest site, which is one of N.", "guest's nearest atoms' distances, Å": {"N": [1.4]}}, "D": {"energy, eV": null, "form": "The guest lies 1.97 Å from the nearest site, which is one of Zr.", "guest's nearest atoms' distances, Å": {"Zr": [2.05, 2.05, 2.06, 2.06], "N": [2.27, 2.27, 2.28, 2.3]}}}, "hops": [{"from": "A", "to": "B", "top, eV": null, "note": "No saddle was shown to join these forms. The path is a learned potential's or a straight one, which DFT checked only by single points."}, {"from": "B", "to": "A", "top, eV": null, "note": "No saddle was shown to join these forms. The path is a learned potential's or a straight one, which DFT checked only by single points."}, {"from": "A", "to": "C", "top, eV": null, "note": "No saddle was shown to join these forms. The path is a learned potential's or a straight one, which DFT checked only by single points."}, {"from": "C", "to": "D", "in which": "the guest moves 0.64 Å", "top, eV": 2.18}, {"from": "D", "to": "C", "in which": "the guest moves 0.64 Å", "top, eV": 2.18}, {"from": "C", "to": "A", "top, eV": null, "note": "No saddle was shown to join these forms. The path is a learned potential's or a straight one, which DFT checked only by single points."}]}, "run_times": ["a perfect crystal, relaxed in r²SCAN in VASP, 4 runs (2 atoms): 53 to 218 s each on 32 vCPUs (AMD EPYC).", "a perfect crystal, relaxed in PBEsol in VASP, 3 runs (2 atoms): 49 to 96 s each on 32 vCPUs (AMD EPYC).", "a perfect crystal, relaxed in RPBE in VASP, 3 runs (2 atoms): 35 to 82 s each on 32 vCPUs (AMD EPYC, Intel Xeon).", "a perfect crystal, relaxed in r²SCAN+rVV10 in VASP, 3 runs (2 atoms): 68 to 293 s each on 32 vCPUs (AMD EPYC, Intel Xeon).", "a reference gas, relaxed in r²SCAN in VASP, with its vibrations, 3 runs (2 to 5 atoms): 197 to 443 s each on 16 vCPUs (AMD EPYC).", "a reference gas, relaxed in PBEsol in VASP, with its vibrations, 3 runs (2 to 5 atoms): 131 to 223 s each on 16 vCPUs (AMD EPYC).", "a reference gas, relaxed in RPBE in VASP, with its vibrations, 3 runs (2 to 5 atoms): 90 to 269 s each on 16 vCPUs (AMD EPYC, Intel Xeon).", "a reference gas, relaxed in r²SCAN+rVV10 in VASP, with its vibrations, 3 runs (2 to 5 atoms): 550 to 2,214 s each on 16 vCPUs (AMD EPYC).", "single points in r²SCAN and r²SCAN+rVV10 in VASP, with Bader charges by critic2, and r²SCAN's levels on the fine mesh, 3 runs (128 to 129 atoms): 5,369 to 6,168 s each on 32 vCPUs (AMD EPYC, Intel Xeon).", "a PBEsol single point in VASP, on the coarse mesh, 3 runs (128 to 129 atoms): 1,132 to 1,195 s each on 16 vCPUs (AMD EPYC, Intel Xeon).", "a RPBE single point in VASP, on the coarse mesh, 3 runs (128 to 129 atoms): 791 to 1,367 s each on 16 vCPUs (AMD EPYC, Intel Xeon).", "a search for forms and paths with the learned potential PET-OMat-S 1.0, which only proposes structures (129 atoms): 2,786 s on 8 vCPUs (AMD EPYC).", "a search for forms and paths with the learned potential PET-MAD-S 1.6, which only proposes structures (129 atoms): 9,670 s on 8 vCPUs (AMD EPYC).", "the choice of the next runs, with any further paths from the learned potential PET-OMat-S 1.0, 4 runs: 4 to 6 s each on 4 vCPUs (AMD EPYC, Intel Xeon).", "a r²SCAN single point in VASP, to screen a proposed structure, 30 runs (129 atoms): 819 to 1,799 s each on 16 vCPUs (AMD EPYC, Intel Xeon).", "a r²SCAN relaxation in VASP, with the guest's force constants (129 atoms): 2,268 s on 32 vCPUs (AMD EPYC).", "a r²SCAN search for a saddle in VASP, with the guest's force constants and a descent to its ends (129 atoms): 5,997 s on 32 vCPUs (AMD EPYC).", "PBEsol single points in VASP, with and without spin, 2 runs (129 atoms): 1,817 to 2,602 s each on 16 vCPUs (AMD EPYC, Intel Xeon)."]}